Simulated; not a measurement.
{"material": "amorphous SiO₂/largely crystalline HfO₂ with an oxide layer of 75% Cs and 25% Pb", "family": "dipole layers between amorphous silica and largely crystalline hafnia", "design": {"dopant": "Cs", "codopant": "Pb", "share": 25}, "added_cations_1e14_per_cm2": {"Cs": 5.44, "Pb": 1.81}, "method": "Learned potentials made this structure. NEP89 quenched the two films, and PET-MAD relaxed them, and then, with every mass set to 25 u, melted the middle of the stack at 5000 K, held it at 3200 K for 4.5 ps, cooled it to 1400 K in 9 ps and then to 100 K, and relaxed it. r²SCAN at 500 eV (PAW, Γ point, dipole correction) then relaxed it for up to 12 steps, towards 0.12 eV/Å. Atoms tagged 0 stayed where the potentials put them, and those tagged 2 moved as one body. The undoped stacks' and crystalline oxides' values were calculated beforehand in the DFT code, with the same PAW files. A threshold shift is the vacuum step of a blank, which is the same stack with a layer of HfO₂, less this stack's.", "check_against_measurements": "This method missed its check: for six elements, differences between mean shifts were 0.32 V off, where 0.25 was allowed and predicting no change gives 0.44. That supports a large change's direction, and not its size. The other quantities are unchecked. No measured shift was compared for Cs. No measured shift was compared for Pb.", "limits": "There is no silicon channel, gate metal or fixed charge, and the layer was put at the interface by hand. The potentials have no explicit long-range electrostatics. PET-MAD's energies favour large dipoles more than r²SCAN's do, so it probably exaggerates differences between layers. The slab's free faces can set its gap. The melt's height is fixed by an assumed volume for each oxide, which the added thickness mostly repeats.", "note": "This is one small glass. Its step scatters from glass to glass by 0.6 to 1.2 V, depending on the layer, so only the mean of many is a prediction. A state's shares are as the DFT code divides it among the atoms, and another division would give other shares.", "zero_of_the_shifts": "The blank only adds HfO₂ to HfO₂, which should shift nothing, yet its vacuum step lies 0.26 ± 0.05 V from that of the stack with no layer, for an unknown cause. So the zero of these shifts is unsure by about that much, and those from the blank were mostly more negative than the measured ones.", "threshold_shift_of_all_cells_V": {"mean": -2.036, "standard_error": 0.105, "cells": 127, "mean_from_the_stack_with_no_layer": -1.767}, "r2SCAN": {"vacuum_step_hafnia_less_silica_eV": 0.897, "slab_gap_eV": 2.968, "highest_filled_state_shares": {"O": 0.94, "Si": 0.0, "Hf": 0.05, "Cs": 0.0, "Pb": 0.01}, "lowest_empty_state_shares": {"O": 0.67, "Si": 0.28, "Hf": 0.0, "Cs": 0.04, "Pb": 0.0}, "threshold_shift_V": -1.865, "largest_force_left_eV_per_angstrom": 0.068, "dopants": {"Cs": {"effective_coordination_number": 4.44, "oxygen_bond_angstrom": 3.035, "share_of_its_oxygens_on_Si": 0.29, "share_of_its_oxygens_on_Hf": 0.82}, "Pb": {"effective_coordination_number": 3.2, "oxygen_bond_angstrom": 2.293, "share_of_its_oxygens_on_Si": 0.14, "share_of_its_oxygens_on_Hf": 0.86}}, "Si_O_Si_bridges": 45, "oxygens_on_one_Si": 6, "O_O_bonds": 0}, "structure_from_the_learned_potentials": {"cell_angstrom": [10.5, 10.5, 31.0], "elements": "O O O Si O O Si O O Si Si Si O O Si Si O Si O Si O Si Si Si O O Si O Si O O O Si Si O O Si O O Si O O Si O O O O O O O O O O Si O Si Si O O Si O O O O O O O O Si O O O O Hf Hf O O O O O O O O Hf Hf O O Hf O O O Hf O O O O Hf Hf O O O O Hf O Hf O O O Hf O Hf Hf O O O O O Hf Hf Hf O O O Hf Hf O O Hf O Hf O O O Hf O Hf O O O O Hf O Hf O Cs O O Cs Pb Cs Cs O Cs O Pb Cs O", "tags": "0110111100111100010000100000110111010111101111010000110011100111100010102121122122212112121111111122221112222122121112211221221112222211211222111111111111111", "positions_angstrom": [[9.99, 1.163, 5.677], [6.763, 1.252, 11.165], [6.496, 9.537, 16.305], [6.334, 0.602, 7.466], [10.286, 8.332, 9.656], [8.309, 5.515, 12.95], [8.417, 4.109, 12.204], [0.858, 9.789, 11.638], [8.33, 4.993, 8.169], [7.31, 4.896, 9.433], [0.057, 1.607, 9.473], [4.541, 8.534, 10.223], [8.578, 9.724, 11.088], [0.656, 2.65, 10.529], [10.016, 8.405, 8.057], [2.273, 7.023, 7.287], [2.165, 5.665, 6.389], [8.509, 7.113, 13.199], [5.89, 4.426, 8.753], [10.462, 2.546, 6.466], [2.137, 4.033, 8.458], [7.879, 7.685, 6.243], [3.407, 2.91, 11.566], [8.198, 4.75, 6.552], [9.816, 9.944, 7.556], [5.176, 10.099, 6.914], [4.969, 8.501, 7.136], [7.59, 0.715, 6.448], [6.244, 1.971, 12.55], [7.034, 6.361, 10.206], [8.616, 7.689, 7.681], [4.878, 2.83, 12.191], [0.844, 3.829, 11.584], [9.998, 8.908, 11.138], [2.608, 6.528, 8.812], [8.029, 4.057, 10.621], [9.007, 10.452, 6.231], [2.152, 3.456, 12.508], [3.518, 4.128, 10.46], [7.754, 0.388, 10.24], [2.919, 1.32, 11.277], [3.49, 7.952, 6.692], [6.309, 7.409, 11.224], [9.719, 7.732, 12.221], [9.044, 1.305, 9.883], [6.012, 1.0, 13.742], [8.546, 9.016, 5.48], [10.009, 3.818, 12.475], [6.987, 0.029, 8.832], [0.841, 7.789, 7.336], [8.214, 6.169, 5.71], [1.482, 3.083, 6.105], [4.646, 7.136, 11.131], [5.661, 10.454, 17.344], [6.249, 7.796, 6.398], [5.566, 3.624, 7.354], [2.426, 5.078, 9.639], [6.314, 1.38, 17.76], [1.202, 0.436, 9.424], [2.477, 4.132, 6.873], [10.492, 2.224, 8.049], [7.468, 3.042, 12.95], [6.004, 9.016, 10.826], [3.209, 9.4, 10.453], [7.033, 7.599, 12.641], [5.664, 2.043, 7.667], [4.088, 3.887, 6.726], [4.992, 8.235, 8.725], [2.061, 0.026, 10.724], [6.736, 4.058, 6.306], [1.192, 5.194, 10.734], [9.41, 3.754, 6.122], [3.598, 0.381, 23.506], [8.985, 0.37, 21.363], [2.185, 5.637, 23.991], [2.943, 7.998, 19.591], [4.916, 9.204, 21.557], [8.806, 2.139, 25.471], [8.808, 9.135, 25.472], [2.697, 5.784, 21.797], [1.07, 0.388, 23.706], [6.321, 3.889, 23.706], [0.748, 9.138, 25.518], [8.924, 3.814, 21.349], [10.102, 0.387, 25.098], [2.51, 0.389, 19.838], [10.258, 2.168, 21.767], [2.186, 9.137, 23.992], [4.096, 0.163, 16.869], [8.807, 5.639, 25.474], [2.342, 9.109, 21.835], [1.112, 1.928, 20.35], [7.588, 2.119, 21.858], [7.604, 0.041, 19.852], [7.686, 5.537, 21.775], [1.452, 3.638, 19.44], [3.692, 7.466, 21.363], [6.494, 8.892, 20.352], [8.849, 7.382, 23.514], [3.556, 9.135, 25.464], [8.85, 0.383, 23.515], [0.747, 2.138, 25.519], [6.903, 5.768, 19.511], [5.421, 6.891, 20.442], [3.28, 9.003, 17.844], [6.322, 0.39, 23.706], [3.596, 3.885, 23.508], [1.068, 3.887, 23.703], [4.849, 7.387, 25.093], [10.3, 5.334, 21.471], [7.438, 9.139, 23.999], [2.184, 2.139, 23.991], [7.629, 9.225, 21.974], [5.995, 2.138, 25.52], [8.754, 2.568, 19.687], [5.112, 1.522, 20.646], [6.179, 3.909, 19.466], [4.849, 0.387, 25.092], [10.102, 3.887, 25.097], [1.123, 9.146, 20.049], [8.862, 5.067, 19.364], [1.071, 7.387, 23.705], [6.323, 7.389, 23.708], [6.839, 1.998, 19.661], [4.849, 3.887, 25.092], [5.996, 5.637, 25.52], [10.442, 0.35, 19.844], [9.313, 7.139, 21.424], [5.341, 9.459, 18.666], [7.436, 2.139, 23.998], [3.554, 2.136, 25.462], [3.556, 5.639, 25.463], [0.749, 5.636, 25.518], [10.102, 7.387, 25.097], [0.398, 5.513, 17.315], [0.334, 5.364, 19.188], [3.598, 7.383, 23.507], [2.518, 2.071, 21.84], [10.11, 9.056, 21.528], [8.847, 3.886, 23.515], [7.437, 5.638, 24.0], [5.996, 9.14, 25.519], [3.766, 0.365, 21.413], [7.969, 7.566, 19.941], [8.447, 4.214, 16.404], [8.787, 7.5, 14.687], [3.708, 7.737, 16.448], [3.881, 9.864, 14.008], [5.879, 7.338, 15.873], [1.332, 6.588, 14.978], [3.741, 3.094, 17.436], [0.263, 7.294, 19.831], [8.512, 0.066, 14.39], [1.364, 9.264, 17.946], [3.954, 3.952, 21.256], [9.16, 8.472, 17.429], [6.618, 6.313, 17.662]]}, "structure_after_r2SCAN": {"cell_angstrom": [10.5, 10.5, 31.0], "elements": "O O O Si O O Si O O Si Si Si O O Si Si O Si O Si O Si Si Si O O Si O Si O O O Si Si O O Si O O Si O O Si O O O O O O O O O O Si O Si Si O O Si O O O O O O O O Si O O O O Hf Hf O O O O O O O O Hf Hf O O Hf O O O Hf O O O O Hf Hf O O O O Hf O Hf O O O Hf O Hf Hf O O O O O Hf Hf Hf O O O Hf Hf O O Hf O Hf O O O Hf O Hf O O O O Hf O Hf O Cs O O Cs Pb Cs Cs O Cs O Pb Cs O", "tags": "0110111100111100010000100000110111010111101111010000110011100111100010102121122122212112121111111122221112222122121112211221221112222211211222111111111111111", "positions_angstrom": [[9.99, 1.163, 5.677], [6.737, 1.197, 11.156], [6.316, 8.787, 16.392], [6.334, 0.602, 7.466], [10.291, 8.306, 9.64], [8.255, 5.454, 12.861], [8.389, 4.027, 12.182], [0.827, 9.743, 11.621], [8.33, 4.993, 8.169], [7.31, 4.896, 9.433], [0.064, 1.58, 9.47], [4.531, 8.489, 10.232], [8.56, 9.668, 11.044], [0.681, 2.635, 10.495], [10.016, 8.405, 8.057], [2.273, 7.023, 7.287], [2.165, 5.665, 6.389], [8.508, 7.027, 13.184], [5.89, 4.426, 8.753], [10.462, 2.546, 6.466], [2.137, 4.033, 8.458], [7.879, 7.685, 6.243], [3.406, 2.847, 11.573], [8.198, 4.75, 6.552], [9.816, 9.944, 7.556], [5.176, 10.099, 6.914], [4.969, 8.501, 7.136], [7.59, 0.715, 6.448], [6.238, 1.869, 12.573], [7.048, 6.357, 10.195], [8.616, 7.689, 7.681], [4.867, 2.745, 12.213], [0.841, 3.79, 11.581], [9.976, 8.858, 11.133], [2.608, 6.528, 8.812], [7.989, 3.999, 10.592], [9.007, 10.452, 6.231], [2.142, 3.395, 12.5], [3.518, 4.087, 10.468], [7.754, 0.361, 10.25], [2.913, 1.266, 11.257], [3.49, 7.952, 6.692], [6.313, 7.382, 11.236], [9.675, 7.646, 12.153], [9.054, 1.278, 9.894], [6.01, 0.878, 13.75], [8.546, 9.016, 5.48], [9.987, 3.752, 12.431], [6.987, 0.029, 8.832], [0.841, 7.789, 7.336], [8.214, 6.169, 5.71], [1.482, 3.083, 6.105], [4.654, 7.077, 11.108], [5.533, 9.656, 17.52], [6.249, 7.796, 6.398], [5.566, 3.624, 7.354], [2.436, 5.06, 9.656], [6.255, 0.551, 17.921], [1.201, 0.404, 9.416], [2.477, 4.132, 6.873], [10.492, 2.224, 8.049], [7.455, 2.954, 12.932], [5.983, 8.98, 10.841], [3.184, 9.335, 10.441], [7.018, 7.558, 12.661], [5.664, 2.043, 7.667], [4.088, 3.887, 6.726], [4.992, 8.235, 8.725], [2.044, -0.026, 10.729], [6.736, 4.058, 6.306], [1.199, 5.166, 10.737], [9.41, 3.754, 6.122], [3.491, -0.508, 23.666], [8.896, -0.529, 21.537], [2.078, 4.748, 24.151], [2.842, 7.15, 19.735], [4.803, 8.33, 21.719], [8.699, 1.25, 25.631], [8.701, 8.246, 25.632], [2.595, 4.899, 21.927], [0.963, -0.501, 23.866], [6.214, 3.0, 23.866], [0.642, 8.25, 25.678], [8.831, 2.935, 21.519], [9.995, -0.502, 25.258], [2.41, -0.513, 19.961], [10.152, 1.277, 21.901], [2.08, 8.248, 24.152], [3.971, -0.584, 17.068], [8.7, 4.75, 25.633], [2.224, 8.228, 21.984], [1.001, 1.041, 20.482], [7.486, 1.233, 21.996], [7.516, -0.826, 20.022], [7.583, 4.664, 21.918], [1.306, 2.749, 19.567], [3.579, 6.595, 21.523], [6.378, 8.043, 20.526], [8.743, 6.493, 23.674], [3.449, 8.246, 25.624], [8.743, -0.506, 23.675], [0.641, 1.25, 25.679], [6.767, 4.912, 19.687], [5.3, 6.027, 20.61], [3.143, 8.233, 18.029], [6.215, -0.499, 23.866], [3.49, 2.996, 23.668], [0.962, 2.998, 23.863], [4.743, 6.498, 25.253], [10.195, 4.45, 21.606], [7.331, 8.25, 24.159], [2.078, 1.25, 24.151], [7.533, 8.328, 22.127], [5.889, 1.249, 25.68], [8.651, 1.734, 19.82], [5.003, 0.615, 20.817], [6.075, 3.041, 19.637], [4.742, -0.502, 25.252], [9.995, 2.998, 25.257], [0.997, 8.249, 20.217], [8.731, 4.232, 19.513], [0.964, 6.498, 23.865], [6.216, 6.5, 23.868], [6.745, 1.129, 19.87], [4.743, 2.998, 25.252], [5.89, 4.748, 25.68], [10.328, -0.543, 19.999], [9.183, 6.253, 21.578], [5.26, 8.628, 18.806], [7.33, 1.25, 24.158], [3.448, 1.247, 25.622], [3.45, 4.75, 25.623], [0.643, 4.748, 25.678], [9.995, 6.498, 25.257], [0.213, 4.609, 17.445], [0.2, 4.49, 19.328], [3.492, 6.494, 23.667], [2.394, 1.183, 21.977], [10.01, 8.161, 21.686], [8.74, 2.997, 23.675], [7.33, 4.749, 24.16], [5.889, 8.251, 25.679], [3.638, -0.522, 21.575], [7.839, 6.702, 20.096], [8.257, 3.159, 16.798], [8.854, 7.367, 14.66], [3.628, 6.98, 16.622], [4.152, 9.337, 14.135], [5.737, 6.539, 16.06], [1.127, 6.075, 15.324], [3.74, 2.423, 17.612], [0.131, 6.416, 19.959], [8.315, -0.232, 14.921], [1.22, 8.376, 18.063], [3.827, 3.064, 21.428], [8.978, 7.679, 17.622], [6.44, 5.459, 17.824]]}, "run_times": ["melt and quench of 2 cells with the learned potential PET-MAD, 64 runs (157 atoms): 2,016 to 4,639 s each on 4 vCPUs (AMD EPYC, Intel Xeon).", "r²SCAN relaxation, 127 runs (157 atoms): 111 to 1,214 s each on 16 vCPUs (AMD EPYC, Intel Xeon).", "HSE06 single point, 4 runs (157 atoms): 427 to 659 s each on 16 vCPUs (AMD EPYC)."]}